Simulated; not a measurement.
{"fragment": "AlH3(N(CH3)3)", "formula": "AlC3H12N", "face": "Ni(111)", "about": "Part of a network of reactions for the thermal atomic layer deposition of Ni on itself. The slab was cut from the crystal at rev-vdW-DF2's lattice (a = 3.497 Å), and is 6.1 Å thick, with its lowest 50% of atoms held. It's a magnet in rev-vdW-DF2, with up to 0.7 μB on an atom, and the learned potentials that proposed its structures take no spin. In rev-vdW-DF2's tests of this slab with Cl, CO and an adatom, a finer k-mesh than the energies' moved an energy of adsorption by up to 0.01 eV (0.8%), a wider cell (where the site was the same) by 0.007 eV (0.4%), and more held layers by 0.01 eV (0.6%), where the percentages are of those energies' mean size. r²SCAN+rVV10 makes the clean slab a stronger magnet than rev-vdW-DF2 does (0.81 μB an atom against 0.65), and can stand apart on it: counted from CH₄ and H₂, it puts a C atom 0.48 eV higher, against at most 0.13 on the pure metals without spin.", "method": "Plane-wave PAW DFT. rev-vdW-DF2 made the structures and vibrations, from starts that learned potentials proposed, and r²SCAN+rVV10, optB88-vdW and RPBE are single points on those structures. optB88-vdW is close kin to rev-vdW-DF2, so their agreement shows little, and RPBE has no dispersion, so it binds large fragments too weakly. A star marks what is adsorbed. Each fragment is alone in its cell on a clean face, where a film that grows is crowded and rough. Energies are electronic, with no zero-point energy unless they say so. The slab is Ni64, with its lowest 32 atoms held, in a cell of 0.85 nm² by 25 Å, with a dipole correction. Its k-mesh is 2×2 shifted for structures and 3×3 shifted for energies, which are extrapolated from a Gaussian smearing of 0.2 eV. Each energy had a search for lower electronic states. rev-vdW-DF2's also tested for a magnet, and the other methods have spin only where it found one. Free molecules and solids were relaxed in rev-vdW-DF2 too, in cells and meshes of their own, and each method has one cutoff for them and the slab. Atoms count as bonded within 1.22 times the sum of their covalent radii plus 0.1 Å, and hollows of different stacking aren't told apart. Wavenumbers are with the slab held still, so by the reduced mass the stretch of a bond to one of its atoms is too low, by up to about half where that atom is much the lighter.", "search": "The learned potential PET-MAD relaxed 112 starts, which were made by bringing the free molecule down onto the face, and as that could put its centre on the slab, 72 more that were docked. It then tried 96 changes to the lowest. Another learned potential relaxed 144 more starts. DFT relaxed 2 of the proposed structures.", "known_errors": ["Against 9 binding energies of H, O and small molecules on Ru, Rh and Ir, derived from measurements, the mean absolute error was 0.33 eV (29% of the mean size) in rev-vdW-DF2, 0.49 (43%) in r²SCAN+rVV10, 0.33 (29%) in optB88-vdW and 0.29 (25%) in RPBE. In rev-vdW-DF2, all of them were too strong. RPBE's error is mostly that of NH₃ and two alkanes, which it binds too weakly or not at all. In rev-vdW-DF2, 7 differences between them of over 0.2 eV (0.61 on average) were 25% off, and 100% had the right sign. So rev-vdW-DF2 missed our pass mark (0.2 eV and 25%, with differences under 50% off and 85% right in sign). Trends between faces are barely tested. No measured case had a halogen, a precursor or a large ligand, or was on Mo or a compound.", "In all 26 whole reactions that were checked against tabulated enthalpies (of metal halides, carbonyls and RuO₄), all four methods put the way from the gaseous precursor to the film too far uphill, by a mean 1.6 to 1.9 eV a molecule (47% to 57% of the mean size). Their spread doesn't show this error, and how it's shared among the steps is unknown.", "A random 75 early fragments were searched again, about three times as hard and from another seed. In rev-vdW-DF2 that found a state over 0.1 eV lower (3% of a mean formation energy) in 6 of them, by at most 0.8 eV. The larger ones among them had had about 50 to 65 starts on PET-MAD, where later ones have 112."], "first_starts_that_became_something_else_on_PET-MAD": {"AlH(N(CH3)3)* + 2 H*": 65, "AlH2(N(CH3)3)* + H*": 7, "Al(N(CH3)3)* + 3 H*": 1}, "adsorption_energy_eV": {"reaction": "AlH3(N(CH3)3)(g) → AlH3(N(CH3)3)*", "rev-vdW-DF2": -2.93, "r²SCAN+rVV10": -3.25, "optB88-vdW": -2.79, "RPBE": -1.76, "range": "1.49 eV, 56% of their mean size (0.46 eV without RPBE)", "signs": "agree"}, "formation_energy_eV": {"reaction": "Al(solid) + 3 CH4(g) + NH3(g) → AlH3(N(CH3)3)* + 1.5 H2(g)", "rev-vdW-DF2": -0.33, "r²SCAN+rVV10": -0.33, "optB88-vdW": -0.41, "RPBE": 1.62, "range": "2.03 eV, 302% of their mean size (0.08 eV without RPBE)", "signs": "differ, but only by RPBE's"}, "desorption": {"about": "Whole, by detailed balance with an ideal gas, assuming that every collision sticks with no barrier, on 15 sites a nm². It may react sooner. The adsorbate's atoms vibrate harmonically on a rigid slab, with imaginary modes and those under 50 cm⁻¹ raised to that, which understates the entropy of what is loosely bound.", "°C": [200, 300, 400], "rev-vdW-DF2_zero_point_change_on_adsorbing_eV": 0.01, "free_energy_of_adsorption_at_10_Pa_eV": {"rev-vdW-DF2": [-1.65, -1.39, -1.13], "r²SCAN+rVV10": [-1.97, -1.71, -1.45], "optB88-vdW": [-1.51, -1.25, -0.99], "RPBE": [-0.47, -0.21, 0.05]}, "log10_rate_constant_per_s": {"rev-vdW-DF2": [-13.6, -8.3, -4.6], "r²SCAN+rVV10": [-17.0, -11.1, -7.0], "optB88-vdW": [-12.1, -7.1, -3.5], "RPBE": [-1.1, 2.0, 4.2], "range": [15.9, 13.1, 11.2], "range_without_RPBE": [4.9, 4.0, 3.5]}}, "in_rev-vdW-DF2": {"bonded": "Al to 3 Ni; H to 1 Ni (×3)", "bonds_to_the_slab_Å": {"Al1–Ni(s)": [2.27, 2.27, 2.27], "H15–Ni(s)": [1.56], "H16–Ni(s)": [1.56], "H17–Ni(s)": [1.56]}, "own_bonds_Å": {"Al1–N6": 2.0, "C2–N6": 1.49, "N6–C7": 1.49, "N6–C11": 1.49, "Al1–H15": 1.84, "Al1–H16": 1.84, "Al1–H17": 1.84}, "bader_charge_e": 0.77, "bader_charges_e": {"Al1": 2.17, "C2": 0.27, "N6": -1.15, "C7": 0.28, "C11": 0.28}, "work_function_eV": {"clean": 5.33, "with_it": 2.51}, "d_band_centre_of_the_bonded_atoms_when_clean_eV": -1.46, "moment_of_the_cell_μB": {"clean": 41.45, "with_it": 40.18}, "largest_move_of_a_slab_atom_Å": 0.13, "wavenumbers_cm-1": "41 52 61 148 159 159 228 271 271 281 282 301 307 322 398 411 411 545 791 820 837 844 978 978 1036 1085 1085 1225 1226 1226 1393 1393 1425 1434 1434 1435 1453 1453 1465 1557 1562 1580 2928 2929 2934 3014 3014 3015 3040 3041 3042", "poses_and_their_eV_above_it_on_the_structures_mesh": [["Al to 3 Ni; H to 1 Ni (×3)", 0.0], ["Al to 3 Ni; H to 1 Ni (×3)", 0.03]], "structure_Å": "Al1 0.00 0.00 1.73; C2 -1.24 0.69 4.20; H3 -1.24 1.72 3.81; H4 -2.13 0.18 3.80; H5 -1.27 0.70 5.30; N6 -0.01 -0.01 3.73; C7 1.20 0.70 4.22; H8 1.21 0.71 5.32; H9 2.09 0.19 3.84; H10 1.20 1.73 3.84; C11 -0.02 -1.42 4.20; H12 -0.03 -1.44 5.30; H13 0.88 -1.93 3.82; H14 -0.90 -1.93 3.81; H15 0.01 1.83 1.59; H16 -1.59 -0.92 1.58; H17 1.59 -0.91 1.59; Ni(s) -1.33 -0.76 0.05; Ni(s) 0.00 1.54 0.05; Ni(s) 1.33 -0.77 0.05"}, "run_times": ["a search for a fragment's poses with the learned potential PET-MAD (81 atoms): 1,362 s on 16 vCPUs (AMD EPYC).", "relaxations with a learned potential, and not DFT (81 atoms): 30 s on one shared H100.", "rev-vdW-DF2 relaxation of a slab, 3 runs (64 to 81 atoms): 78 to 1,265 s each on 16 vCPUs (AMD EPYC, Intel Xeon).", "rev-vdW-DF2 single point on a slab, with a search for lower electronic states, 3 runs (64 to 81 atoms): 123 to 395 s each on 16 vCPUs (AMD EPYC).", "r²SCAN+rVV10 single point on a slab, with a search for lower electronic states, 2 runs (64 to 81 atoms): 859 to 2,475 s each on 16 vCPUs (AMD EPYC, Intel Xeon).", "optB88-vdW single point on a slab, with a search for lower electronic states, 2 runs (64 to 81 atoms): 245 to 463 s each on 16 vCPUs (Intel Xeon).", "RPBE single point on a slab, with a search for lower electronic states, 2 runs (64 to 81 atoms): 187 to 235 s each on 16 vCPUs (Intel Xeon).", "rev-vdW-DF2 force constants of an adsorbate by finite differences in the DFT code, 3 runs (81 atoms): 645 to 1,754 s each on 16 vCPUs (AMD EPYC, Intel Xeon)."]}